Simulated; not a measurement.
{"formula": "Nd2(C2O4)3·6H2O", "space_group": "P-1", "property": "refractive index and optical absorption", "method": {"name": "r²SCAN+rVV10 by independent particles, moved to HSE06's gap, without excitons, local fields, phonons or spin–orbit coupling", "program": "our DFT code"}, "notes": ["The 4f electrons of Nd are held in the core, so every transition from or to them is missing, and the real crystal can absorb light below these onsets.", "Coordinates of k are in the reciprocal axes of the conventional cell.", "The remaining notes are on the crystal's structure and ground state.", "Nd is calculated as trivalent, with its 4f electrons held in the core, so their moment and levels are left out. Its PAW file is pslibrary's, regenerated with an added f projector that was set by agreement with VASP.", "The gap in r²SCAN+rVV10 is usually too narrow, but the 4f levels that are left out, above all Pr's and Tb's, can really lie inside a wide gap, and make the real one narrower still."], "values": {"refractive_index_at_long_wavelengths": 1.61, "electronic_permittivity": 2.59, "refractive_index_at_589_nm": 1.63, "refractive_index_at_589_nm_by_polarisation": {"at 47° from a": 1.59, "at 43° from b": 1.64, "at 30° from c": 1.64}, "birefringence_at_long_wavelengths": 0.048, "birefringence_at_589_nm": 0.049, "abbe_number": 53, "onset_of_direct_absorption_at_1_per_μm_eV": 5.48, "onset_above_band_gap_eV": 0.56, "onset_of_direct_absorption_at_10_per_μm_eV": 6.28, "direct_absorption_at_589_nm_per_μm": 0, "efficiency_of_an_ideal_solar_cell_0.5_μm_thick_by_direct_absorption_percent": 0.0}, "structure": {"cell": {"a": 5.965, "b": 7.493, "c": 8.815, "alpha": 98, "beta": 99.83, "gamma": 95.86}, "sites": [["Nd", "2i", 0.0082, 0.3133, 0.2929], ["H", "2i", 0.0399, 0.3614, 0.8784], ["H", "2i", 0.2107, 0.6868, 0.2167], ["H", "2i", 0.3567, 0.7418, 1.0107], ["H", "2i", 0.384, 0.9604, 0.2879], ["H", "2i", 0.4161, 0.0928, 0.7971], ["H", "2i", 0.4598, 0.6446, 0.8724], ["C", "2i", 0.0828, 0.0648, 0.9681], ["C", "2i", 0.1214, 0.9809, 0.4867], ["C", "2i", 0.4457, 0.5254, 0.5719], ["O", "2i", 0.0649, 0.6113, 0.2102], ["O", "2i", 0.133, 0.2247, 0.0401], ["O", "2i", 0.152, 0.0012, 0.8481], ["O", "2i", 0.2024, 0.8527, 0.5439], ["O", "2i", 0.2185, 0.0832, 0.4087], ["O", "2i", 0.2308, 0.4889, 0.5545], ["O", "2i", 0.3191, 0.6559, 0.9135], ["O", "2i", 0.4216, 0.4015, 0.3054], ["O", "2i", 0.4223, 0.8725, 0.2058]], "relaxed_in": "r²SCAN+rVV10", "starting_structure": "a measured one from the Crystallography Open Database"}, "ground_state": {"method": "r²SCAN+rVV10", "program": "our DFT code", "energy_above_hull_meV_per_atom": 30, "magnetic_order_without_4f_moments": "none"}, "notes_on_the_results": {"notes": ["Every transition is moved up by 1.34 eV, which makes the least direct gap 5.06 eV, as in HSE06. The band gap in HSE06 is 4.92 eV, and without phonons nothing is absorbed between the two.", "The transition across r²SCAN+rVV10's least direct gap, at the zone-boundary point k = (0.5, 0, 0), is forbidden or nearly so: its Kane energy 2|p|²/m is under 0.01 eV. The first transition at that point whose mean Kane energy is 1 eV or more lies 2.19 eV higher.", "Direct absorption that is under 1 per μm, but can still matter in a thick piece, begins at the least direct gap of 5.06 eV.", "Some polarisation reaches 1 per μm at 5.46 eV, and at 5.76 eV all of them do, a spread of 0.30 eV. The first polarisation lies at 24° from a and the last at 29° from a, 48° apart. In between, the strongest absorption falls back to 1.3 per μm, at 5.61 eV.", "Up to 12 eV, the mean ε₂, smoothed, has peaks of 1.6 at 6.7 eV, 1.8 at 7.3 eV and 3.5 at 9.5 eV.", "The onsets share the error of HSE06's gap. In our tests on crystals other than halides to which it gave 4 to 6 eV, HSE06 missed 14 measured band gaps by 0.4 eV on average, nearly always too narrow, and 28 edges of absorption by as much, either way."], "on_the_method": {"known_error": "We have no test with 4f electrons held in the core, and in our tests on 54 other crystals with direct gaps over 1.2 eV, it missed the refractive index measured below the gap by 3% on average."}}, "run_times": {"this_property": ["Our DFT code, HSE06 single point with band energies (38 atoms, 18 k-points, bands at 9 k-points): 4.7 min on 16 vCPUs (AMD EPYC).", "Our DFT code, r²SCAN+rVV10 single point with independent-particle optics, 2 runs (38 atoms, 48 k-points): 25 s (1 k-point for the optics, 68 empty bands) and 5.7 min (103 empty bands) on 16 vCPUs (AMD EPYC).", "Together these used 2.9 vCPU-hours."]}}